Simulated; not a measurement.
{"formula": "Ba2PtO4", "space_group": "I4/mmm", "property": "Bader charges", "method": {"name": "r²SCAN, with Bader's analysis of the density", "program": "our DFT code", "known_error": "In our tests on over 100 crystals, our DFT code's and VASP's mean charges of an element differed by 0.01 e in the median, and by about 0.3 e at most, in perchlorates, where our DFT code's match a calculation with all the electrons."}, "notes": ["Sites are numbered by element in the order of the structure's list, and are given only where an element's atoms differ by 0.05 e or more.", "A Bader charge is not an oxidation state: in a salt it's usually smaller, and in an alloy it also counts how the atoms share the space.", "Our own script averages the atoms' charges, and gives any maximum of the density on a bond between two like atoms of a non-metal or metalloid to those atoms.", "Electrons between the atoms, as in an electride, count as an atom's unless the density has a maximum there.", "The values leave out spin–orbit coupling.", "The remaining notes are on the crystal's structure and ground state.", "Without a U, r²SCAN can turn an insulating oxide or halide with moments into a metal.", "r²SCAN can give a metal moments that are too large, or that the real one lacks, and can choose the wrong order."], "caution": "The crystal's structure or ground state is in some doubt; see the notes after the results.", "values": {"mean_charges_e": {"Ba": 1.56, "Pt": 1.55, "O": -1.17}, "charges_of_unlike_sites_e": {"O1": -1.11, "O2": -1.23}, "mean_basin_volumes_Å3": {"Ba": 23.0, "Pt": 12.1, "O": 13.0}}, "structure": {"cell": {"a": 4.081, "c": 13.208}, "sites": [["Ba", "4e", 0, 0, 0.356], ["Pt", "2a", 0, 0, 0], ["O", "4c", 0, 0.5, 0], ["O", "4e", 0, 0, 0.155]], "relaxed_in": "r²SCAN", "starting_structure": "a calculated one from the Alexandria database"}, "ground_state": {"method": "r²SCAN", "program": "our DFT code", "energy_above_hull_meV_per_atom": 62, "magnetic_order": "ferromagnetic", "kind_of_order_is_decided_in_this_method": false}, "notes_on_the_results": {"notes": ["The remaining notes are on the crystal's structure and ground state.", "The magnetic order is undecided, since the lowest states are too close to rank with confidence.", "The moments vanish in a run with spin–orbit coupling, so the magnetic order that is given may exist only without it."]}, "run_times": {"this_property": ["Our DFT code, r²SCAN single point with Bader charges (7 atoms, 784 k-points, spin-polarised): 51 s on 4 vCPUs (AMD EPYC)."]}}